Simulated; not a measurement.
{"series": "Core levels of the products of the adsorption of SOCl2 on monoclinic HfO₂(-111)", "what_changes": "how the surface is ended", "about": "These values are gathered from the members' own records, and the series may have further members that aren't given here. A pair of members is compared in the methods that have both. The methods disagree on it if two put it in opposite orders, each by more than any stated margin, and it's otherwise too close to tell if one is within that margin. Signs are counted likewise. A percentage is null where the mean size is within the margin. Agreement between methods doesn't show that they're right.", "quantities": [{"quantity": "Cl 2p3/2 binding energy from the clean face's vacuum level, in eV", "methods_and_checks": ["Plane-wave PAW DFT in VASP 6.6.1, as the difference of total energies with and without a core hole, corrected on a surface for the hole's periodic images. Each functional takes the same structure, which r²SCAN+rVV10 in our DFT code relaxed, mostly from a learned potential's proposal. Each element's binding energies are tied to one measured line, so the functionals' agreement on their size shows little, and it's their changes between members that test them. The runs have a frozen core, and on our test molecules r²SCAN's 2p shifts of Al, Si, P and S were on average 6 to 7% larger than all-electron PySCF's, by up to 0.6 eV, and some metals' were off by as large a share or more. A small shift whose initial- and final-state parts nearly cancel can be off by a larger one. A member with unlike atoms of an element gives the sort that its note names. Unless the quantity names an element, that atom can be of another element from one member to the next, as the one that binds comes first. Outside metals each face has its own zero, its vacuum level, so a change of binding energy between faces includes that of their potentials, and spectra wouldn't show it as it stands. Members can differ in their site and coverage, and their own records have the known errors."], "members": [{"member": "bare monoclinic HfO₂(-111)", "note": "2p3/2 of Cl, bonded to 2 Hf of the surface; its sort is unchecked against measurements", "r²SCAN": 203.58, "HSE06": 203.58, "PBEsol": 203.66}, {"member": "hydroxylated monoclinic HfO₂(-111), with 2.3 terminal OH and 2.3 bridging OH per nm²", "note": "2p3/2 of Cl, bonded to Hf of the surface; its sort is unchecked against measurements", "r²SCAN": 203.2, "HSE06": 203.2, "PBEsol": 203.26}], "agreement": {"margin": 0.1, "all methods": {"on_each_member's_sign": {"agree": 2, "disagree": 0}, "on_each_pair's_order": {"agree": 1, "disagree": 0}}, "HSE06 against r²SCAN": {"on_each_member's_sign": {"agree": 2, "disagree": 0}, "on_each_pair's_order": {"agree": 1, "disagree": 0}, "mean_difference": 0.0, "mean_absolute_difference_as_percent_of_the_mean_size": 0.0, "mean_absolute_difference_in_changes_between_members_as_percent_of_their_mean_size": 0.0}, "PBEsol against r²SCAN": {"on_each_member's_sign": {"agree": 2, "disagree": 0}, "on_each_pair's_order": {"agree": 1, "disagree": 0}, "mean_difference": 0.07, "mean_absolute_difference_as_percent_of_the_mean_size": 0.0, "mean_absolute_difference_in_changes_between_members_as_percent_of_their_mean_size": 5.3}}}, {"quantity": "shift from free SOCl2's Cl bonded to S, in eV", "methods_and_checks": ["Plane-wave PAW DFT in VASP 6.6.1, as the difference of total energies with and without a core hole, corrected on a surface for the hole's periodic images. Each functional takes the same structure, which r²SCAN+rVV10 in our DFT code relaxed, mostly from a learned potential's proposal. Each element's binding energies are tied to one measured line, so the functionals' agreement on their size shows little, and it's their changes between members that test them. The runs have a frozen core, and on our test molecules r²SCAN's 2p shifts of Al, Si, P and S were on average 6 to 7% larger than all-electron PySCF's, by up to 0.6 eV, and some metals' were off by as large a share or more. A small shift whose initial- and final-state parts nearly cancel can be off by a larger one. A member with unlike atoms of an element gives the sort that its note names. Unless the quantity names an element, that atom can be of another element from one member to the next, as the one that binds comes first. Outside metals each face has its own zero, its vacuum level, so a change of binding energy between faces includes that of their potentials, and spectra wouldn't show it as it stands. Members can differ in their site and coverage, and their own records have the known errors."], "members": [{"member": "bare monoclinic HfO₂(-111)", "note": "2p3/2 of Cl, bonded to 2 Hf of the surface; counted from free SOCl2's Cl bonded to S; its sort is unchecked against measurements", "r²SCAN": -2.84, "HSE06": -2.87, "PBEsol": -2.77}, {"member": "hydroxylated monoclinic HfO₂(-111), with 2.3 terminal OH and 2.3 bridging OH per nm²", "note": "2p3/2 of Cl, bonded to Hf of the surface; counted from free SOCl2's Cl bonded to S; its sort is unchecked against measurements", "r²SCAN": -3.23, "HSE06": -3.25, "PBEsol": -3.17}], "agreement": {"margin": 0.1, "all methods": {"on_each_member's_sign": {"agree": 2, "disagree": 0}, "on_each_pair's_order": {"agree": 1, "disagree": 0}}, "HSE06 against r²SCAN": {"on_each_member's_sign": {"agree": 2, "disagree": 0}, "on_each_pair's_order": {"agree": 1, "disagree": 0}, "mean_difference": -0.025, "mean_absolute_difference_as_percent_of_the_mean_size": 0.8, "mean_absolute_difference_in_changes_between_members_as_percent_of_their_mean_size": 2.6}, "PBEsol against r²SCAN": {"on_each_member's_sign": {"agree": 2, "disagree": 0}, "on_each_pair's_order": {"agree": 1, "disagree": 0}, "mean_difference": 0.065, "mean_absolute_difference_as_percent_of_the_mean_size": 2.1, "mean_absolute_difference_in_changes_between_members_as_percent_of_their_mean_size": 2.6}}}, {"quantity": "S 2p3/2 binding energy from the clean face's vacuum level, in eV", "methods_and_checks": ["Plane-wave PAW DFT in VASP 6.6.1, as the difference of total energies with and without a core hole, corrected on a surface for the hole's periodic images. Each functional takes the same structure, which r²SCAN+rVV10 in our DFT code relaxed, mostly from a learned potential's proposal. Each element's binding energies are tied to one measured line, so the functionals' agreement on their size shows little, and it's their changes between members that test them. The runs have a frozen core, and on our test molecules r²SCAN's 2p shifts of Al, Si, P and S were on average 6 to 7% larger than all-electron PySCF's, by up to 0.6 eV, and some metals' were off by as large a share or more. A small shift whose initial- and final-state parts nearly cancel can be off by a larger one. A member with unlike atoms of an element gives the sort that its note names. Unless the quantity names an element, that atom can be of another element from one member to the next, as the one that binds comes first. Outside metals each face has its own zero, its vacuum level, so a change of binding energy between faces includes that of their potentials, and spectra wouldn't show it as it stands. Members can differ in their site and coverage, and their own records have the known errors."], "members": [{"member": "bare monoclinic HfO₂(-111)", "note": "2p3/2 of S in ClOS, bonded to O and Cl, and to O of the surface; its own record has a doubt; its sort is unchecked against measurements. Its energy was slow to settle, probably as electrons drifted into a level that the hole pulls down, so every functional's value may include some or all of that transfer.", "r²SCAN": 172.61, "HSE06": 173.11, "PBEsol": 172.32}, {"member": "hydroxylated monoclinic HfO₂(-111), with 2.3 terminal OH and 2.3 bridging OH per nm²", "note": "2p3/2 of S in ClOS, bonded to O and Cl, and to O of the surface; its own record has a doubt; its sort is unchecked against measurements. Its energy was slow to settle, probably as electrons drifted into a level that the hole pulls down, so every functional's value may include some or all of that transfer.", "r²SCAN": 172.58, "HSE06": 173.01, "PBEsol": 172.27}], "agreement": {"margin": 0.1, "all methods": {"on_each_member's_sign": {"agree": 2, "disagree": 0}, "on_each_pair's_order": {"agree": 0, "disagree": 0, "too_close_to_tell": 1}}, "HSE06 against r²SCAN": {"on_each_member's_sign": {"agree": 2, "disagree": 0}, "on_each_pair's_order": {"agree": 0, "disagree": 0, "too_close_to_tell": 1}, "mean_difference": 0.465, "mean_absolute_difference_as_percent_of_the_mean_size": 0.3, "mean_absolute_difference_in_changes_between_members_as_percent_of_their_mean_size": null}, "PBEsol against r²SCAN": {"on_each_member's_sign": {"agree": 2, "disagree": 0}, "on_each_pair's_order": {"agree": 0, "disagree": 0, "too_close_to_tell": 1}, "mean_difference": -0.3, "mean_absolute_difference_as_percent_of_the_mean_size": 0.2, "mean_absolute_difference_in_changes_between_members_as_percent_of_their_mean_size": null}}}, {"quantity": "shift from free SOCl2's S bonded to O and 2 Cl, in eV", "methods_and_checks": ["Plane-wave PAW DFT in VASP 6.6.1, as the difference of total energies with and without a core hole, corrected on a surface for the hole's periodic images. Each functional takes the same structure, which r²SCAN+rVV10 in our DFT code relaxed, mostly from a learned potential's proposal. Each element's binding energies are tied to one measured line, so the functionals' agreement on their size shows little, and it's their changes between members that test them. The runs have a frozen core, and on our test molecules r²SCAN's 2p shifts of Al, Si, P and S were on average 6 to 7% larger than all-electron PySCF's, by up to 0.6 eV, and some metals' were off by as large a share or more. A small shift whose initial- and final-state parts nearly cancel can be off by a larger one. A member with unlike atoms of an element gives the sort that its note names. Unless the quantity names an element, that atom can be of another element from one member to the next, as the one that binds comes first. Outside metals each face has its own zero, its vacuum level, so a change of binding energy between faces includes that of their potentials, and spectra wouldn't show it as it stands. Members can differ in their site and coverage, and their own records have the known errors."], "members": [{"member": "bare monoclinic HfO₂(-111)", "note": "2p3/2 of S in ClOS, bonded to O and Cl, and to O of the surface; counted from free SOCl2's S bonded to O and 2 Cl; its own record has a doubt; its sort is unchecked against measurements. Its energy was slow to settle, probably as electrons drifted into a level that the hole pulls down, so every functional's value may include some or all of that transfer.", "r²SCAN": -1.78, "HSE06": -1.47, "PBEsol": -1.84}, {"member": "hydroxylated monoclinic HfO₂(-111), with 2.3 terminal OH and 2.3 bridging OH per nm²", "note": "2p3/2 of S in ClOS, bonded to O and Cl, and to O of the surface; counted from free SOCl2's S bonded to O and 2 Cl; its own record has a doubt; its sort is unchecked against measurements. Its energy was slow to settle, probably as electrons drifted into a level that the hole pulls down, so every functional's value may include some or all of that transfer.", "r²SCAN": -1.82, "HSE06": -1.57, "PBEsol": -1.89}], "agreement": {"margin": 0.1, "all methods": {"on_each_member's_sign": {"agree": 2, "disagree": 0}, "on_each_pair's_order": {"agree": 0, "disagree": 0, "too_close_to_tell": 1}}, "HSE06 against r²SCAN": {"on_each_member's_sign": {"agree": 2, "disagree": 0}, "on_each_pair's_order": {"agree": 0, "disagree": 0, "too_close_to_tell": 1}, "mean_difference": 0.28, "mean_absolute_difference_as_percent_of_the_mean_size": 15.6, "mean_absolute_difference_in_changes_between_members_as_percent_of_their_mean_size": null}, "PBEsol against r²SCAN": {"on_each_member's_sign": {"agree": 2, "disagree": 0}, "on_each_pair's_order": {"agree": 0, "disagree": 0, "too_close_to_tell": 1}, "mean_difference": -0.065, "mean_absolute_difference_as_percent_of_the_mean_size": 3.6, "mean_absolute_difference_in_changes_between_members_as_percent_of_their_mean_size": null}}}, {"quantity": "O 1s binding energy from the clean face's vacuum level, in eV", "methods_and_checks": ["Plane-wave PAW DFT in VASP 6.6.1, as the difference of total energies with and without a core hole, corrected on a surface for the hole's periodic images. Each functional takes the same structure, which r²SCAN+rVV10 in our DFT code relaxed, mostly from a learned potential's proposal. Each element's binding energies are tied to one measured line, so the functionals' agreement on their size shows little, and it's their changes between members that test them. The runs have a frozen core, and on our test molecules r²SCAN's 2p shifts of Al, Si, P and S were on average 6 to 7% larger than all-electron PySCF's, by up to 0.6 eV, and some metals' were off by as large a share or more. A small shift whose initial- and final-state parts nearly cancel can be off by a larger one. A member with unlike atoms of an element gives the sort that its note names. Unless the quantity names an element, that atom can be of another element from one member to the next, as the one that binds comes first. Outside metals each face has its own zero, its vacuum level, so a change of binding energy between faces includes that of their potentials, and spectra wouldn't show it as it stands. Members can differ in their site and coverage, and their own records have the known errors."], "members": [{"member": "bare monoclinic HfO₂(-111)", "note": "1s of O in ClOS, bonded to S, and to Hf of the surface; its sort is unchecked against measurements", "r²SCAN": 537.83, "HSE06": 537.9, "PBEsol": 537.8}, {"member": "hydroxylated monoclinic HfO₂(-111), with 2.3 terminal OH and 2.3 bridging OH per nm²", "note": "1s of O in ClOS, bonded to S, and to Hf of the surface; its sort is unchecked against measurements", "r²SCAN": 537.87, "HSE06": 537.89, "PBEsol": 537.84}], "agreement": {"margin": 0.1, "all methods": {"on_each_member's_sign": {"agree": 2, "disagree": 0}, "on_each_pair's_order": {"agree": 0, "disagree": 0, "too_close_to_tell": 1}}, "HSE06 against r²SCAN": {"on_each_member's_sign": {"agree": 2, "disagree": 0}, "on_each_pair's_order": {"agree": 0, "disagree": 0, "too_close_to_tell": 1}, "mean_difference": 0.045, "mean_absolute_difference_as_percent_of_the_mean_size": 0.0, "mean_absolute_difference_in_changes_between_members_as_percent_of_their_mean_size": null}, "PBEsol against r²SCAN": {"on_each_member's_sign": {"agree": 2, "disagree": 0}, "on_each_pair's_order": {"agree": 0, "disagree": 0, "too_close_to_tell": 1}, "mean_difference": -0.03, "mean_absolute_difference_as_percent_of_the_mean_size": 0.0, "mean_absolute_difference_in_changes_between_members_as_percent_of_their_mean_size": null}}}, {"quantity": "shift from free SOCl2's O bonded to S, in eV", "methods_and_checks": ["Plane-wave PAW DFT in VASP 6.6.1, as the difference of total energies with and without a core hole, corrected on a surface for the hole's periodic images. Each functional takes the same structure, which r²SCAN+rVV10 in our DFT code relaxed, mostly from a learned potential's proposal. Each element's binding energies are tied to one measured line, so the functionals' agreement on their size shows little, and it's their changes between members that test them. The runs have a frozen core, and on our test molecules r²SCAN's 2p shifts of Al, Si, P and S were on average 6 to 7% larger than all-electron PySCF's, by up to 0.6 eV, and some metals' were off by as large a share or more. A small shift whose initial- and final-state parts nearly cancel can be off by a larger one. A member with unlike atoms of an element gives the sort that its note names. Unless the quantity names an element, that atom can be of another element from one member to the next, as the one that binds comes first. Outside metals each face has its own zero, its vacuum level, so a change of binding energy between faces includes that of their potentials, and spectra wouldn't show it as it stands. Members can differ in their site and coverage, and their own records have the known errors."], "members": [{"member": "bare monoclinic HfO₂(-111)", "note": "1s of O in ClOS, bonded to S, and to Hf of the surface; counted from free SOCl2's O bonded to S; its sort is unchecked against measurements", "r²SCAN": -1.31, "HSE06": -1.16, "PBEsol": -1.39}, {"member": "hydroxylated monoclinic HfO₂(-111), with 2.3 terminal OH and 2.3 bridging OH per nm²", "note": "1s of O in ClOS, bonded to S, and to Hf of the surface; counted from free SOCl2's O bonded to S; its sort is unchecked against measurements", "r²SCAN": -1.27, "HSE06": -1.17, "PBEsol": -1.36}], "agreement": {"margin": 0.1, "all methods": {"on_each_member's_sign": {"agree": 2, "disagree": 0}, "on_each_pair's_order": {"agree": 0, "disagree": 0, "too_close_to_tell": 1}}, "HSE06 against r²SCAN": {"on_each_member's_sign": {"agree": 2, "disagree": 0}, "on_each_pair's_order": {"agree": 0, "disagree": 0, "too_close_to_tell": 1}, "mean_difference": 0.125, "mean_absolute_difference_as_percent_of_the_mean_size": 9.7, "mean_absolute_difference_in_changes_between_members_as_percent_of_their_mean_size": null}, "PBEsol against r²SCAN": {"on_each_member's_sign": {"agree": 2, "disagree": 0}, "on_each_pair's_order": {"agree": 0, "disagree": 0, "too_close_to_tell": 1}, "mean_difference": -0.085, "mean_absolute_difference_as_percent_of_the_mean_size": 6.6, "mean_absolute_difference_in_changes_between_members_as_percent_of_their_mean_size": null}}}, {"quantity": "shift from the substrate's own line, of a surface atom that the species has changed, in eV", "methods_and_checks": ["Plane-wave PAW DFT in VASP 6.6.1, as the difference of total energies with and without a core hole, corrected on a surface for the hole's periodic images. Each functional takes the same structure, which r²SCAN+rVV10 in our DFT code relaxed, mostly from a learned potential's proposal. Each element's binding energies are tied to one measured line, so the functionals' agreement on their size shows little, and it's their changes between members that test them. The runs have a frozen core, and on our test molecules r²SCAN's 2p shifts of Al, Si, P and S were on average 6 to 7% larger than all-electron PySCF's, by up to 0.6 eV, and some metals' were off by as large a share or more. A small shift whose initial- and final-state parts nearly cancel can be off by a larger one. A member with unlike atoms of an element gives the sort that its note names. Unless the quantity names an element, that atom can be of another element from one member to the next, as the one that binds comes first. Outside metals each face has its own zero, its vacuum level, so a change of binding energy between faces includes that of their potentials, and spectra wouldn't show it as it stands. Members can differ in their site and coverage, and their own records have the known errors."], "members": [{"member": "bare monoclinic HfO₂(-111)", "note": "4f7/2 of surface Hf bonded to 6 O, and to O of the species; its sort is unchecked against measurements", "r²SCAN": 0.24, "HSE06": 0.26, "PBEsol": 0.23}, {"member": "hydroxylated monoclinic HfO₂(-111), with 2.3 terminal OH and 2.3 bridging OH per nm²", "note": "4f7/2 of surface Hf bonded to 6 O, and to O of the species; its sort is unchecked against measurements", "r²SCAN": 0.15, "HSE06": 0.17, "PBEsol": 0.15}], "agreement": {"margin": 0.1, "all methods": {"on_each_member's_sign": {"agree": 2, "disagree": 0}, "on_each_pair's_order": {"agree": 0, "disagree": 0, "too_close_to_tell": 1}}, "HSE06 against r²SCAN": {"on_each_member's_sign": {"agree": 2, "disagree": 0}, "on_each_pair's_order": {"agree": 0, "disagree": 0, "too_close_to_tell": 1}, "mean_difference": 0.02, "mean_absolute_difference_as_percent_of_the_mean_size": 10.3, "mean_absolute_difference_in_changes_between_members_as_percent_of_their_mean_size": null}, "PBEsol against r²SCAN": {"on_each_member's_sign": {"agree": 2, "disagree": 0}, "on_each_pair's_order": {"agree": 0, "disagree": 0, "too_close_to_tell": 1}, "mean_difference": -0.005, "mean_absolute_difference_as_percent_of_the_mean_size": 2.6, "mean_absolute_difference_in_changes_between_members_as_percent_of_their_mean_size": null}}}]}